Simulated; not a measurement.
{"formula": "Zr3Ru4Ga", "space_group": "P4/mmm", "property": "electric field gradients and quadrupole couplings", "method": {"name": "r²SCAN", "program": "dft", "known_error": "In our tests on 74 crystals, 83 quadrupole couplings of various elements lay typically 10% from the measured ones, and within 25% four times in five, though small ones can be far off."}, "notes": ["The gradients are for atoms at rest. Vzz is the tensor's principal value of largest size. A coupling is the size of eQVzz/h, for the isotope's tabulated quadrupole moment Q (Stone, IAEA, INDC(NDS)-0833, 2021). A site's number counts its element's sites in the structure's order."], "caution": "Some of these results are doubtful; see the notes after them.", "structure": {"cell": {"a": 3.226, "c": 12.593}, "sites": [["Zr", "1a", 0, 0, 0], ["Zr", "2g", 0, 0, 0.2632], ["Ru", "2h", 0.5, 0.5, 0.1287], ["Ru", "2h", 0.5, 0.5, 0.3866], ["Ga", "1b", 0, 0, 0.5]], "relaxed_in": "r²SCAN", "starting_structure": "a calculated one from the Alexandria database"}, "values": {"sites": {"Zr1": {"Vzz_1e21_V_per_m2": 0.27, "asymmetry": 0.0, "isotope": "91Zr", "quadrupole_coupling_size_MHz": 1.17, "highest_NQR_line_MHz": 0.35}, "Zr2": {"Vzz_1e21_V_per_m2": 1.2, "asymmetry": 0.0, "isotope": "91Zr", "quadrupole_coupling_size_MHz": 5.11, "highest_NQR_line_MHz": 1.53}, "Ru1": {"Vzz_1e21_V_per_m2": 0.28, "asymmetry": 0.0, "isotope": "101Ru", "quadrupole_coupling_size_MHz": 3.13, "highest_NQR_line_MHz": 0.939}, "Ru2": {"Vzz_1e21_V_per_m2": -7.76, "asymmetry": 0.0, "isotope": "101Ru", "quadrupole_coupling_size_MHz": 86.4, "highest_NQR_line_MHz": 25.9}, "Ga": {"Vzz_1e21_V_per_m2": -4.71, "asymmetry": 0.0, "Vzz_axis": "along c (towards a neighbouring Zr)", "isotope": "69Ga", "quadrupole_coupling_size_MHz": 19.5, "highest_NQR_line_MHz": 9.73}}}, "ground_state": {"method": "r²SCAN", "program": "dft", "energy_above_hull_meV_per_atom": 27, "magnetic_order": "none"}, "notes_on_the_results": {"notes": ["By Löwdin's projections, Ga's p orbital along the axis of Vzz holds 0.85 electrons, and the two across it 0.71 each on average. These counts move charge from anions to cations, so they compare only between sites with like neighbours, and to about 0.03 electron. In our tests an imbalance of under 0.2 electron followed the gradient poorly.", "At Zr1, Zr2, Ru1 and Ru2, a coarser mesh of k-points may change the gradient by up to a quarter, or by 0.04 × 10²¹ V/m² where it is small.", "The remaining notes are on the crystal's structure and ground state.", "The crystal lies 27 meV per atom above another structure of this formula, one built by analogy with a form of Zr₃Ru₄In, in space group R-3m."]}, "run_times": {"this_property": ["r²SCAN single point with electric field gradients (8 atoms, 3,240 k-points): 12 s on 16 vCPUs (AMD EPYC).", "r²SCAN single point with electric field gradients (8 atoms, 1,452 k-points): 22 s on 4 vCPUs (AMD EPYC).", "r²SCAN single point (8 atoms, 676 k-points): 16 s on 4 vCPUs (AMD EPYC).", "Together these used 5.7 vCPU-minutes."]}}